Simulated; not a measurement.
{"formula": "C4H5N3BrCl", "space_group": "P-1", "property": "refractive index and optical absorption", "method": {"name": "r²SCAN+rVV10 by independent particles, moved to HSE06's gap, without excitons, local fields, phonons or spin–orbit coupling", "program": "dft", "known_error": "In our tests on three crystals of molecules or rare-gas atoms the refractive index was 6 to 9% too high, partly because their relaxed cells are denser than the measured ones."}, "notes": ["Local fields, which are strong in a molecule or a molecular ion, would lower the index most along its bonds, and can halve the birefringence.", "The onsets rest on HSE06's gap, which is too narrow in such crystals, and leave out excitons, which lower a real edge and so take back much of that error, or reverse it. In our two tests, that gap lay 0.3 and 0.4 eV above the measured edge of absorption.", "Coordinates of k are in the reciprocal axes of the conventional cell.", "The remaining notes are on the crystal's structure and ground state.", "In a crystal of molecules, the gap in r²SCAN+rVV10 was typically 35 to 45% narrower than by G₀W₀ in our tests."], "structure": {"cell": {"a": 5.813, "b": 7.136, "c": 8.282, "alpha": 91.5, "beta": 102.03, "gamma": 103.62}, "sites": [["C", "2i", 0.0219, 0.3537, 0.2814], ["C", "2i", 0.0319, 0.743, 0.5814], ["C", "2i", 0.1607, 0.6712, 0.8583], ["C", "2i", 0.4248, 0.8746, 0.7208], ["H", "2i", 0.1035, 0.2702, 0.5339], ["H", "2i", 0.1431, 0.6048, 0.972], ["H", "2i", 0.2165, 0.0013, 0.1743], ["H", "2i", 0.3177, 0.9555, 0.3795], ["H", "2i", 0.5248, 0.7906, 0.9603], ["N", "2i", 0.2495, 0.8544, 0.5825], ["N", "2i", 0.3546, 0.0205, 0.2757], ["N", "2i", 0.379, 0.7845, 0.8575], ["Br", "2i", 0.3267, 0.5186, 0.2819], ["Cl", "2i", 0.1919, 0.2127, 0.8663]], "relaxed_in": "r²SCAN+rVV10", "starting_structure": "a measured one from the Crystallography Open Database"}, "values": {"refractive_index_at_long_wavelengths": 1.84, "electronic_permittivity": 3.39, "refractive_index_at_589_nm": 1.9, "refractive_index_at_589_nm_by_polarisation": {"at 30° from b": 1.61, "at 30° from c": 1.92, "at 37° from a": 2.13}, "birefringence_at_long_wavelengths": 0.474, "birefringence_at_589_nm": 0.524, "abbe_number": 17, "onset_of_direct_absorption_at_1_per_μm_eV": 3.39, "onset_above_band_gap_eV": 0.02, "onset_of_direct_absorption_at_10_per_μm_eV": 3.82, "direct_absorption_at_589_nm_per_μm": 0, "efficiency_of_an_ideal_solar_cell_0.5_μm_thick_by_direct_absorption_percent": 1.7}, "ground_state": {"method": "r²SCAN+rVV10", "program": "dft", "energy_above_hull_meV_per_atom": 197, "magnetic_order": "none"}, "notes_on_the_results": {"notes": ["Every transition is moved up by 0.82 eV, which makes the least direct gap 3.38 eV, as in HSE06. That is also its band gap, to within 0.02 eV.", "The transition across r²SCAN+rVV10's least direct gap, at the zone-boundary point k = (0, 0.5, −0.5), is weak: its Kane energy 2|p|²/m is 0.31 eV, as a mean over polarisations. The first transition at that point whose mean Kane energy is 1 eV or more lies 1.44 eV higher.", "Some polarisation reaches 1 per μm at 3.38 eV, and at 3.79 eV all of them do, a spread of 0.41 eV. The first polarisation lies at 43° from c and the last at 22° from a, 68° apart.", "Up to 10 eV, the mean ε₂, smoothed by 0.1 eV, has 5 peaks, of which the lowest in energy and the most prominent are 1.8 at 4.0 eV, 2.9 at 5.3 eV, 2.5 at 7.4 eV and 2.7 at 8.6 eV."]}, "run_times": {"this_property": ["HSE06 single point with band energies (28 atoms, 36 k-points, bands at 6 k-points): 21 s on 16 vCPUs (AMD EPYC).", "r²SCAN+rVV10 single point with independent-particle optics (28 atoms, 60 k-points, 125 bands, k·p interpolation between the k-points): 31 s on 16 vCPUs (AMD EPYC).", "r²SCAN+rVV10 single point with independent-particle optics (28 atoms, 60 k-points, 1 k-point for the optics, 42 empty bands): 19 s on 16 vCPUs (AMD EPYC).", "Together these used 19 vCPU-minutes."]}}